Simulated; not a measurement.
{"formula": "Mn(BH4)2", "space_group": "I4_1/acd", "property": "refractive index and optical absorption", "method": {"name": "r²SCAN by independent particles, moved to HSE06's gap, without excitons, local fields, phonons or spin–orbit coupling", "program": "dft", "known_error": "We have no test on magnets, and in our tests on 54 other crystals with direct gaps over 1.2 eV, it missed the refractive index measured below the gap by 3% on average."}, "notes": ["In a magnet one shift for all transitions is crude, and those within an ion's own shell, which colour many such crystals, are missing.", "The onsets share the error of HSE06's gap. In our tests on 44 magnetic insulators of 3d metals, HSE06 missed the measured gap, mostly an edge of absorption, by 0.7 eV on average, and was usually too wide.", "The remaining notes are on the crystal's structure and ground state.", "r²SCAN can choose the wrong magnetic order, or give one to a crystal that really has none."], "caution": "The crystal's structure or ground state is in some doubt; see the notes after the results.", "values": {"refractive_index_at_long_wavelengths": 1.71, "electronic_permittivity": 2.94, "refractive_index_at_589_nm": 1.74, "refractive_index_at_589_nm_by_polarisation": {"across c": 1.73, "along c": 1.76}, "birefringence_at_long_wavelengths": 0.021, "birefringence_at_589_nm": 0.023, "abbe_number": 40, "onset_of_direct_absorption_at_1_per_μm_eV": 5.48, "onset_above_band_gap_eV": 0.18, "onset_of_direct_absorption_at_10_per_μm_eV": 5.69, "direct_absorption_at_589_nm_per_μm": 0, "efficiency_of_an_ideal_solar_cell_0.5_μm_thick_by_direct_absorption_percent": 0.0}, "structure": {"origin_choice": 2, "cell": {"a": 7.661, "c": 12.021}, "sites": [["Mn", "8a", 0, 0.25, 0.375], ["B", "16e", 0.0209, 0, 0.25], ["H", "32g", 0.0748, 0.0073, 0.8317], ["H", "32g", 0.1149, 0.1275, 0.2376]], "relaxed_in": "r²SCAN", "starting_structure": "a calculated one from the Materials Project"}, "ground_state": {"method": "r²SCAN", "program": "dft", "energy_above_hull_meV_per_atom": 0, "magnetic_order": "antiferromagnetic"}, "notes_on_the_results": {"notes": ["Every transition is moved up by 1.80 eV, which makes the least direct gap 5.30 eV, as in HSE06. That is also its band gap.", "The transition across r²SCAN's least direct gap, at Γ, is forbidden or nearly so: its Kane energy 2|p|²/m is under 0.01 eV. The first transition at that point whose mean Kane energy is 1 eV or more lies 2.41 eV higher.", "Some polarisation reaches 1 per μm at 5.43 eV, and at 5.51 eV all of them do, a spread of 0.08 eV. By axis, it is first reached at 5.51 eV across c and 5.43 eV along c.", "Up to 12 eV, the mean ε₂, smoothed by 0.1 eV, has peaks of 2.3 at 6.3 eV, 2.9 at 8.1 eV and 5.2 at 11.6 eV.", "The remaining notes are on the crystal's structure and ground state.", "The crystal's relaxation began in space group Fddd with 44 atoms in the primitive cell, and ended within 0.03 Å of the higher symmetry of space group I4_1/acd.", "Without a U, the gap in r²SCAN of a compound with moments on an open d shell can be several times too narrow."]}, "run_times": {"this_property": ["HSE06 single point with band energies (44 atoms, 16 k-points, bands at 1 k-point, spin-polarised): 25 s on 16 vCPUs (AMD EPYC).", "r²SCAN single point with independent-particle optics (44 atoms, 5×5×5 k-mesh, 173 bands, k·p interpolation between the k-points, spin-polarised): 66 s on 16 vCPUs (AMD EPYC).", "r²SCAN single point with independent-particle optics (44 atoms, 5×5×5 k-mesh, 1 k-point for the optics, 79 empty bands, spin-polarised): 35 s on 16 vCPUs (AMD EPYC).", "Together these used 34 vCPU-minutes."]}}